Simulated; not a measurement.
{"formula": "C12H7LaN2O7", "space_group": "Cc", "property": "band gap", "method": {"name": "HSE06, without phonons or spin–orbit coupling, but for the values that name the coupling", "program": "dft", "known_error": "In our tests on 150 semiconductors to which it gave 1 to 4 eV, HSE06 missed the measured gap by 0.3 eV on average, and was up to about 1 eV too narrow in ionic ones."}, "notes": ["Coordinates of k are in the reciprocal axes of the conventional cell."], "structure": {"cell": {"a": 17.483, "b": 10.656, "c": 6.778, "beta": 111.1}, "sites": [["La", "4a", 0.001, 0.2473, -0.0069], ["C", "4a", 0.0079, 0.4439, 0.4071], ["C", "4a", 0.0768, -0.0022, 0.7964], ["C", "4a", 0.0894, 0.4563, 0.5814], ["C", "4a", 0.1354, 0.3509, 0.673], ["C", "4a", 0.154, 0.0767, 0.3481], ["C", "4a", 0.1922, 0.406, 0.2788], ["C", "4a", 0.2118, 0.2722, 0.3345], ["C", "4a", 0.2129, 0.3686, 0.8198], ["C", "4a", 0.2306, 0.0228, 0.4529], ["C", "4a", 0.2438, 0.4899, 0.8735], ["C", "4a", 0.2926, 0.2218, 0.4291], ["C", "4a", 0.2997, 0.0949, 0.491], ["O", "4a", 0.0091, 0.0554, 0.1979], ["O", "4a", 0.0837, 0.1106, 0.8564], ["O", "4a", 0.3187, 0.5001, 0.5184], ["O", "4a", 0.3581, 0.2893, 0.4556], ["O", "4a", 0.4157, 0.2807, 0.0914], ["O", "4a", 0.4654, 0.0415, 0.3455], ["O", "4a", 0.4873, 0.1634, 0.8257], ["N", "4a", 0.1165, 0.427, 0.137], ["N", "4a", 0.1461, 0.1973, 0.2909], ["H", "4a", 0.1104, 0.2582, 0.6265], ["H", "4a", 0.2346, 0.0746, 1.0011], ["H", "4a", 0.252, 0.2904, 0.8969], ["H", "4a", 0.342, 0.4121, 0.5045], ["H", "4a", 0.3602, 0.0557, 0.5699], ["H", "4a", 0.3916, 0.3641, 0.0563], ["H", "4a", 0.4382, 0.2579, -0.0162]], "relaxed_in": "r²SCAN+rVV10", "starting_structure": "a measured one from the Crystallography Open Database"}, "values": {"band_gap_eV": 3.07, "gap_type": "direct", "valence_top_at": "zone-boundary point k = (0.5, 0.5, 0)", "conduction_bottom_at": "zone-boundary point k = (0.5, 0.5, 0)", "least_direct_gap_eV": 3.07, "band_gap_with_spin_orbit_eV": 3.07}, "ground_state": {"method": "r²SCAN+rVV10", "program": "dft", "energy_above_hull_meV_per_atom": 187, "band_gap_eV": 2.35, "magnetic_order": "none"}, "notes_on_the_results": {"notes": ["The valence bands are as high at a point near k = (0, 0.4, 0), to within 0.01 eV.", "Spin–orbit coupling doesn't change the gap in r²SCAN on this structure, and so is taken not to change HSE06's."]}, "run_times": {"this_property": ["HSE06 single point with band energies (58 atoms, 30 k-points, bands at 4 k-points): 55 s on 32 vCPUs (AMD EPYC).", "r²SCAN single point, 2 runs (58 atoms): 12 s (24 k-points) and 23 s (72 k-points) on 16 vCPUs (AMD EPYC).", "r²SCAN single point with band energies, 2 runs (58 atoms, 24 k-points): 19 s (bands at 8 k-points) and 24 s (bands at 35 k-points) on 16 vCPUs (AMD EPYC).", "r²SCAN+SOC single point with band energies (58 atoms, 24 k-points, with a search for the band edges over many further k-points): 2.6 min on 16 vCPUs (AMD EPYC).", "Together these used 92 vCPU-minutes.", "Of these, the runs added for a study of the band edges with spin–orbit coupling (methods run: r²SCAN, r²SCAN+SOC) used 63 vCPU-minutes.", "A calculation may also rest on runs that weren't added for it."]}}